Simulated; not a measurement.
{"material": "amorphous SiO₂/largely crystalline HfO₂ with an oxide layer of 50% Bi and 50% Ca", "family": "dipole layers between amorphous silica and largely crystalline hafnia", "design": {"dopant": "Ca", "codopant": "Bi", "share": 50}, "added_cations_1e14_per_cm2": {"Bi": 3.63, "Ca": 3.63}, "method": "Learned potentials made this structure. NEP89 quenched the two films, and PET-MAD relaxed them, and then, with every mass set to 25 u, melted the middle of the stack at 5000 K, held it at 3200 K for 4.5 ps, cooled it to 1400 K in 9 ps and then to 100 K, and relaxed it. r²SCAN at 500 eV (PAW, Γ point, dipole correction) then relaxed it for up to 12 steps, towards 0.12 eV/Å. Atoms tagged 0 stayed where the potentials put them, and those tagged 2 moved as one body. The undoped stacks' and crystalline oxides' values were calculated beforehand in the DFT code, with the same PAW files. A threshold shift is the vacuum step of a blank, which is the same stack with a layer of HfO₂, less this stack's.", "check_against_measurements": "This method missed its check: for six elements, differences between mean shifts were 0.32 V off, where 0.25 was allowed and predicting no change gives 0.44. That supports a large change's direction, and not its size. The other quantities are unchecked. No measured shift was compared for Bi. No measured shift was compared for Ca.", "limits": "There is no silicon channel, gate metal or fixed charge, and the layer was put at the interface by hand. The potentials have no explicit long-range electrostatics. PET-MAD's energies favour large dipoles more than r²SCAN's do, so it probably exaggerates differences between layers. The slab's free faces can set its gap. The melt's height is fixed by an assumed volume for each oxide, which the added thickness mostly repeats.", "note": "This is one small glass. Its step scatters from glass to glass by 0.6 to 1.2 V, depending on the layer, so only the mean of many is a prediction. A state's shares are as the DFT code divides it among the atoms, and another division would give other shares.", "zero_of_the_shifts": "The blank only adds HfO₂ to HfO₂, which should shift nothing, yet its vacuum step lies 0.26 ± 0.05 V from that of the stack with no layer, for an unknown cause. So the zero of these shifts is unsure by about that much, and those from the blank were mostly more negative than the measured ones.", "threshold_shift_of_all_cells_V": {"mean": -0.897, "standard_error": 0.081, "cells": 127, "mean_from_the_stack_with_no_layer": -0.626}, "r2SCAN": {"vacuum_step_hafnia_less_silica_eV": -1.148, "slab_gap_eV": 3.511, "highest_filled_state_shares": {"O": 0.83, "Si": 0.01, "Hf": 0.03, "Ca": 0.0, "Bi": 0.13}, "lowest_empty_state_shares": {"O": 0.44, "Si": 0.01, "Hf": 0.08, "Ca": 0.03, "Bi": 0.45}, "threshold_shift_V": 0.414, "largest_force_left_eV_per_angstrom": 0.066, "dopants": {"Bi": {"effective_coordination_number": 3.93, "oxygen_bond_angstrom": 2.228, "share_of_its_oxygens_on_Si": 0.59, "share_of_its_oxygens_on_Hf": 0.53}, "Ca": {"effective_coordination_number": 5.04, "oxygen_bond_angstrom": 2.328, "share_of_its_oxygens_on_Si": 0.6, "share_of_its_oxygens_on_Hf": 0.5}}, "Si_O_Si_bridges": 40, "oxygens_on_one_Si": 16, "O_O_bonds": 0}, "structure_from_the_learned_potentials": {"cell_angstrom": [10.5, 10.5, 29.0], "elements": "O O Si O O O O O O O Si O O O Si Si O O Si Si O O Si Si O O Si O Si Si O Si Si Si Si Si O Si Si O Si O Si O O O O O Si O O O O O O Si O O O O O O O Si O O Si O O O O O O Hf Hf Hf O O O Hf O O O O O Hf O O O Hf Hf Hf O O O Hf O O O O O Hf O O O O O O O Hf O O O O Hf O Hf O O Hf Hf O O O Hf O O O O O Hf O Hf Hf Hf Hf O Hf O O O Hf O Hf Ca O Bi O O O Ca O Bi O O Ca O O O Bi Ca Bi", "tags": "101000101101001011110110100000111000111111111010111100001000001000010111221122212111221111121222212112122121221211111212211122222221111211122221111111111111111111", "positions_angstrom": [[8.489, 8.843, 9.981], [10.096, 2.97, 6.047], [1.22, 9.82, 11.174], [10.276, 7.886, 8.17], [8.275, 9.634, 7.527], [0.673, 5.413, 7.289], [8.312, 4.726, 10.512], [6.567, 9.819, 5.382], [1.172, 6.373, 9.776], [1.455, 0.686, 11.963], [7.968, 6.648, 6.396], [9.631, 1.992, 18.274], [10.433, 0.871, 7.592], [6.603, 4.826, 8.388], [4.627, 5.795, 11.907], [10.237, 1.318, 6.037], [1.72, 0.254, 15.782], [6.661, 5.726, 15.267], [6.197, 10.16, 12.832], [1.869, 5.098, 10.564], [8.426, 7.992, 5.54], [2.003, 2.46, 16.727], [9.051, 2.99, 15.362], [3.906, 7.888, 7.946], [0.775, 4.623, 11.616], [9.047, 0.356, 5.413], [1.273, 0.52, 8.423], [5.052, 3.951, 6.566], [8.095, 9.594, 5.914], [8.754, 8.41, 8.479], [4.999, 9.93, 11.612], [4.139, 8.648, 11.042], [3.135, 2.674, 9.652], [2.573, 0.771, 5.883], [4.541, 2.48, 7.017], [5.128, 10.182, 6.047], [2.542, 8.842, 11.514], [5.032, 5.594, 15.13], [8.707, 8.848, 11.576], [8.614, 7.397, 12.214], [6.792, 4.373, 9.926], [4.82, 5.412, 13.468], [1.329, 1.799, 15.394], [2.554, 4.173, 9.452], [3.588, 2.501, 11.193], [2.347, 10.496, 7.318], [5.883, 1.122, 13.431], [4.578, 6.407, 7.797], [8.852, 3.214, 9.847], [9.67, 2.188, 10.682], [5.638, 4.914, 10.959], [7.222, 2.795, 9.715], [7.896, 7.128, 7.965], [5.435, 1.147, 6.729], [3.135, 2.264, 6.221], [9.962, 4.317, 7.009], [7.71, 9.966, 12.192], [4.354, 2.448, 8.624], [2.32, 7.533, 7.707], [6.473, 6.124, 6.039], [8.878, 5.3, 6.286], [1.109, 0.936, 5.202], [4.114, 8.519, 9.435], [0.96, 6.769, 8.183], [9.624, 3.639, 8.456], [4.681, 8.892, 6.932], [5.628, 5.337, 7.19], [1.899, 1.75, 9.222], [3.78, 10.468, 5.123], [10.372, 9.114, 11.804], [10.208, 1.799, 15.162], [1.027, 9.903, 9.576], [5.784, 5.64, 21.866], [7.039, 2.138, 23.448], [8.521, 0.306, 18.467], [5.4, 2.196, 19.712], [8.507, 5.642, 22.053], [5.785, 2.138, 21.866], [5.747, 0.389, 23.822], [0.094, 6.024, 16.177], [5.745, 7.394, 23.822], [1.794, 0.737, 19.232], [9.932, 7.442, 20.207], [7.248, 6.204, 18.811], [0.492, 3.89, 23.814], [9.623, 7.39, 22.341], [4.137, 5.682, 18.283], [1.864, 7.226, 19.292], [4.359, 3.907, 20.31], [3.003, 0.565, 17.419], [5.609, 9.164, 19.685], [7.041, 9.136, 23.448], [4.51, 0.294, 20.221], [3.259, 2.141, 22.062], [5.787, 9.135, 21.864], [9.622, 3.89, 22.34], [0.493, 0.389, 23.815], [6.732, 0.874, 18.998], [8.509, 9.139, 22.054], [4.796, 8.515, 17.976], [1.289, 7.74, 16.16], [4.371, 7.393, 22.352], [9.897, 0.309, 20.214], [8.188, 7.388, 23.871], [2.934, 3.89, 23.874], [4.854, 7.394, 20.309], [5.746, 3.892, 23.823], [10.134, 9.273, 18.116], [8.186, 3.89, 23.866], [1.784, 9.139, 23.447], [9.875, 3.948, 20.244], [0.492, 7.39, 23.815], [7.567, 8.972, 19.205], [2.404, 9.247, 18.028], [5.578, 5.501, 19.699], [4.657, 0.185, 16.266], [0.47, 2.205, 19.712], [0.535, 5.634, 21.858], [8.756, 3.473, 13.834], [1.785, 5.638, 23.446], [7.04, 5.64, 23.447], [1.971, 5.462, 16.856], [9.949, 6.115, 14.242], [6.58, 3.716, 19.213], [9.622, 0.391, 22.342], [3.257, 9.142, 22.062], [2.933, 0.391, 23.877], [3.258, 5.642, 22.06], [0.532, 2.138, 21.86], [8.188, 0.389, 23.869], [4.373, 0.391, 22.353], [7.752, 2.624, 16.206], [8.723, 7.435, 18.566], [1.007, 9.246, 19.595], [3.023, 7.341, 17.424], [4.373, 3.892, 22.35], [9.063, 7.436, 16.525], [3.18, 4.029, 17.579], [4.173, 2.223, 18.068], [0.534, 9.135, 21.86], [8.505, 2.139, 22.053], [1.786, 2.14, 23.446], [2.931, 7.39, 23.875], [0.751, 5.576, 19.769], [5.747, 2.136, 15.547], [1.75, 3.867, 19.172], [7.97, 5.536, 13.518], [3.073, 5.69, 11.494], [10.025, 5.787, 18.209], [4.287, 6.92, 15.743], [8.463, 3.993, 18.149], [4.487, 4.206, 15.857], [10.15, 9.247, 15.901], [9.819, 4.152, 16.184], [4.913, 7.377, 11.674], [0.32, 6.766, 12.29], [8.104, 10.161, 16.618], [1.993, 2.412, 14.054], [5.961, 9.001, 13.918], [3.4, 1.217, 12.814], [0.095, 2.663, 12.53], [6.026, 8.967, 16.062]]}, "structure_after_r2SCAN": {"cell_angstrom": [10.5, 10.5, 29.0], "elements": "O O Si O O O O O O O Si O O O Si Si O O Si Si O O Si Si O O Si O Si Si O Si Si Si Si Si O Si Si O Si O Si O O O O O Si O O O O O O Si O O O O O O O Si O O Si O O O O O O Hf Hf Hf O O O Hf O O O O O Hf O O O Hf Hf Hf O O O Hf O O O O O Hf O O O O O O O Hf O O O O Hf O Hf O O Hf Hf O O O Hf O O O O O Hf O Hf Hf Hf Hf O Hf O O O Hf O Hf Ca O Bi O O O Ca O Bi O O Ca O O O Bi Ca Bi", "tags": "101000101101001011110110100000111000111111111010111100001000001000010111221122212111221111121222212112122121221211111212211122222221111211122221111111111111111111", "positions_angstrom": [[8.52, 8.776, 10.001], [10.096, 2.97, 6.047], [1.318, 9.744, 11.147], [10.276, 7.886, 8.17], [8.275, 9.634, 7.527], [0.673, 5.413, 7.289], [8.274, 4.585, 10.524], [6.567, 9.819, 5.382], [1.189, 6.378, 9.768], [1.599, 0.601, 11.934], [7.968, 6.648, 6.396], [9.928, 1.693, 18.084], [10.433, 0.871, 7.592], [6.603, 4.826, 8.388], [4.63, 5.661, 11.835], [10.237, 1.318, 6.037], [2.032, 0.038, 15.538], [6.888, 5.44, 15.026], [6.283, 10.019, 12.795], [1.865, 5.062, 10.496], [8.426, 7.992, 5.54], [2.221, 2.186, 16.645], [9.277, 2.695, 15.231], [3.906, 7.888, 7.946], [0.756, 4.548, 11.503], [9.047, 0.356, 5.413], [1.273, 0.52, 8.423], [5.052, 3.951, 6.566], [8.095, 9.594, 5.914], [8.754, 8.41, 8.479], [5.083, 9.817, 11.578], [4.201, 8.548, 11.027], [3.121, 2.694, 9.617], [2.573, 0.771, 5.883], [4.541, 2.48, 7.017], [5.128, 10.182, 6.047], [2.601, 8.723, 11.492], [5.261, 5.321, 14.973], [8.816, 8.748, 11.584], [8.8, 7.303, 12.245], [6.777, 4.259, 9.876], [4.874, 5.197, 13.356], [1.542, 1.583, 15.289], [2.57, 4.194, 9.354], [3.54, 2.566, 11.167], [2.347, 10.496, 7.318], [5.994, 0.978, 13.405], [4.578, 6.407, 7.797], [8.846, 3.112, 9.804], [9.67, 2.075, 10.618], [5.582, 4.757, 10.863], [7.225, 2.7, 9.596], [7.896, 7.128, 7.965], [5.435, 1.147, 6.729], [3.135, 2.264, 6.221], [9.962, 4.317, 7.009], [7.816, 9.85, 12.22], [4.354, 2.448, 8.624], [2.32, 7.533, 7.707], [6.473, 6.124, 6.039], [8.878, 5.3, 6.286], [1.109, 0.936, 5.202], [4.154, 8.506, 9.422], [0.96, 6.769, 8.183], [9.624, 3.639, 8.456], [4.681, 8.892, 6.932], [5.628, 5.337, 7.19], [1.88, 1.768, 9.211], [3.78, 10.468, 5.123], [10.469, 9.066, 11.777], [10.424, 1.494, 15.051], [1.094, 9.875, 9.557], [6.091, 5.339, 21.656], [7.345, 1.837, 23.238], [8.807, 0.012, 18.254], [5.697, 1.897, 19.508], [8.814, 5.341, 21.843], [6.091, 1.838, 21.656], [6.053, 0.088, 23.613], [0.383, 5.713, 15.987], [6.052, 7.094, 23.612], [2.094, 0.442, 19.054], [10.203, 7.129, 20.001], [7.537, 5.892, 18.569], [0.799, 3.59, 23.604], [9.93, 7.089, 22.131], [4.427, 5.413, 18.108], [2.151, 6.95, 19.116], [4.639, 3.607, 20.078], [3.276, 0.272, 17.22], [5.916, 8.882, 19.49], [7.348, 8.836, 23.238], [4.801, 0.002, 20.019], [3.566, 1.84, 21.852], [6.094, 8.834, 21.654], [9.928, 3.589, 22.13], [0.799, 0.089, 23.605], [7.001, 0.554, 18.764], [8.815, 8.838, 21.844], [5.048, 8.23, 17.817], [1.56, 7.437, 15.939], [4.678, 7.092, 22.142], [10.192, 0.005, 20.003], [8.495, 7.087, 23.661], [3.24, 3.589, 23.664], [5.174, 7.097, 20.112], [6.052, 3.592, 23.613], [10.417, 8.974, 17.908], [8.493, 3.589, 23.656], [2.09, 8.838, 23.238], [10.165, 3.657, 20.034], [0.798, 7.089, 23.605], [7.864, 8.673, 18.993], [2.64, 8.964, 17.789], [5.882, 5.214, 19.504], [4.937, -0.159, 16.137], [0.769, 1.918, 19.505], [0.842, 5.333, 21.648], [8.94, 3.172, 13.713], [2.092, 5.337, 23.236], [7.347, 5.339, 23.237], [2.258, 5.164, 16.697], [10.192, 5.801, 14.072], [6.901, 3.411, 19.089], [9.929, 0.09, 22.132], [3.563, 8.842, 21.852], [3.239, 0.09, 23.667], [3.564, 5.341, 21.85], [0.838, 1.837, 21.65], [8.495, 0.088, 23.659], [4.68, 0.09, 22.143], [8.005, 2.353, 16.122], [9.006, 7.135, 18.349], [1.288, 8.975, 19.391], [3.284, 7.06, 17.25], [4.68, 3.592, 22.141], [9.349, 7.139, 16.313], [3.467, 3.75, 17.463], [4.5, 1.937, 17.823], [0.84, 8.834, 21.65], [8.812, 1.838, 21.844], [2.092, 1.839, 23.236], [3.238, 7.089, 23.665], [1.032, 5.3, 19.573], [5.976, 1.856, 15.557], [2.041, 3.589, 19.026], [8.225, 5.248, 13.307], [3.05, 5.62, 11.483], [10.318, 5.501, 18.004], [4.579, 6.673, 15.609], [8.758, 3.711, 17.999], [4.741, 3.941, 15.715], [10.41, 8.952, 15.694], [10.092, 3.854, 16.009], [4.944, 7.24, 11.611], [0.551, 6.757, 12.293], [8.429, 9.871, 16.408], [2.151, 2.338, 13.989], [6.0, 8.811, 13.808], [3.545, 1.203, 12.732], [0.262, 2.53, 12.39], [6.261, 8.612, 15.901]]}, "run_times": ["melt and quench of 2 cells with the learned potential PET-MAD, 64 runs (162 atoms): 3,067 to 6,773 s each on 4 vCPUs (AMD EPYC, Intel Xeon).", "r²SCAN relaxation, 128 runs (162 atoms): 112 to 903 s each on 16 vCPUs (AMD EPYC, Intel Xeon).", "HSE06 single point, 4 runs (162 atoms): 463 to 796 s each on 16 vCPUs (AMD EPYC)."]}